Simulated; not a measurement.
{"material": "amorphous Sb₂₄Se₂₈Te₂₈S₂₀", "nominal_atomic_percent": {"S": 20.0, "Sb": 24.0, "Se": 28.0, "Te": 28.0}, "how_its_cells_were_made": "A learned potential (a NEP) cooled 6 melts of about 100 atoms (starting temperature 1200 K) at 0.7 K/ps, under 0.3 GPa, and another, PET-MAD, annealed them. VASP, in r²SCAN+rVV10 without spin, then relaxed each glass's atoms and volume at 0 K. The melts were cooled under a load, which was chosen to bring six trial glasses near their measured densities. So fast a quench leaves more disorder than a real glass has, and the composition may really crystallise or unmix.", "cell": "Number 4 of 6. One cell's values scatter about the glass's.", "atoms_in_the_cell": {"S": 20, "Sb": 24, "Se": 28, "Te": 28}, "structure": {"method": "A learned potential's quench, last relaxed in r²SCAN+rVV10 by our DFT code.", "cubic_cell_side_angstrom": 14.494, "positions_angstrom": {"S": [[0.53, 4.8, 7.36], [13.01, 11.22, 4.06], [8.61, 11.74, 13.24], [2.94, 13.23, 12.85], [6.22, 4.55, 3.61], [7.78, 3.94, 10.06], [9.48, 10.36, 4.75], [11.49, 8.5, 13.64], [9.52, 9.63, 10.53], [5.78, 1.01, 4.73], [8.93, 2.38, 5.62], [9.76, 12.72, 2.07], [8.29, 9.13, 1.44], [12.02, 4.56, 13.95], [3.48, 9.71, 5.92], [8.01, 1.71, 2.14], [5.9, 3.65, 7.1], [13.6, 7.26, 9.28], [13.36, 3.72, 10.55], [6.43, 12.17, 1.53]], "Sb": [[5.02, 6.69, 3.65], [9.83, 3.73, 11.43], [2.53, 1.17, 13.46], [6.96, 1.42, 6.83], [3.58, 13.69, 9.86], [4.62, 3.25, 5.03], [9.94, 2.85, 1.1], [8.83, 6.96, 0.35], [6.88, 10.34, 14.33], [4.42, 7.74, 7.16], [5.25, 10.53, 4.34], [11.93, 9.63, 11.45], [9.05, 0.43, 4.0], [0.98, 7.18, 7.78], [2.3, 6.25, 14.35], [13.81, 3.18, 0.39], [12.92, 12.54, 6.14], [8.48, 10.93, 6.89], [11.82, 13.89, 1.5], [12.76, 4.88, 8.4], [0.88, 10.21, 4.55], [8.16, 13.6, 0.3], [11.37, 9.01, 5.63], [13.09, 5.72, 11.95]], "Se": [[6.2, 6.62, 0.66], [2.7, 4.88, 2.06], [11.76, 4.75, 5.19], [0.71, 12.33, 1.07], [14.39, 7.93, 5.46], [2.94, 0.96, 1.63], [5.44, 0.81, 13.86], [3.38, 12.42, 3.88], [4.68, 4.28, 12.69], [14.37, 0.75, 13.3], [12.6, 2.44, 6.88], [6.11, 11.39, 11.19], [12.02, 10.61, 7.74], [0.95, 12.03, 6.51], [6.46, 12.24, 5.89], [11.56, 1.06, 3.51], [3.34, 5.94, 5.57], [10.81, 0.88, 14.08], [12.0, 12.09, 12.21], [1.13, 4.1, 13.27], [10.27, 7.48, 7.48], [3.92, 14.25, 7.33], [9.15, 6.08, 2.85], [9.59, 13.33, 7.17], [8.4, 3.81, 13.69], [2.76, 6.57, 10.78], [10.63, 6.16, 11.07], [14.44, 6.98, 0.55]], "Te": [[0.14, 5.05, 2.78], [2.21, 1.68, 7.4], [1.58, 1.65, 10.09], [3.36, 12.12, 1.32], [4.21, 10.85, 9.42], [1.06, 10.29, 9.3], [0.67, 2.86, 4.53], [9.55, 5.34, 6.31], [10.52, 1.89, 8.21], [6.8, 7.84, 5.67], [11.53, 6.77, 3.39], [4.08, 4.88, 9.33], [5.41, 4.17, 0.62], [4.74, 8.23, 11.26], [0.3, 9.59, 1.15], [11.98, 0.59, 10.15], [11.95, 9.96, 0.99], [3.62, 9.36, 1.2], [0.51, 12.6, 12.65], [5.85, 2.09, 11.73], [0.98, 9.64, 12.02], [0.74, 13.19, 9.67], [6.56, 6.26, 10.14], [7.01, 13.3, 9.77], [8.3, 0.55, 11.38], [10.75, 12.65, 9.53], [0.72, 0.67, 2.9], [7.99, 8.38, 11.91]]}}, "density": {"method": "The volume that VASP's r²SCAN+rVV10 gave after the learned potential's quench.", "known_error": "It was about 4% under the measured density in 32 chalcogenide glasses and films.", "g_per_cm3": 5.1}, "thermal_conductivity": {"method": "Calculated by the harmonic theory of Allen and Feldman, in r²SCAN+rVV10 without spin, by our plane-wave PAW DFT code. That relaxed the cell's atoms again at its volume, to 0.003 eV/Å, and found its force constants by perturbation theory, at 300 eV and Γ. They were interpolated to 4×4×4 wavevectors. The long-ranged forces of the Born charges are left out in this cell, where the filled and empty levels at that k-point, which may be a defect's, lie within 0.5 eV, and the levels there are smeared by 0.05 eV. A mode's diffusivity sums its couplings to the others by the heat flux, and we gave that sum's delta function a Gaussian's standard deviation of 0.34 meV, which is four spacings of the lower half of the modes. The modes have Bose–Einstein statistics, and the structure is frozen at every temperature. Anharmonicity, the long free paths of sound waves, any electrons' heat and a film's interfaces are left out.", "known_error": "It usually reads low, and it failed its check on changes. For about 35 chalcogenide glasses and films at room temperature, it gave a median of about 0.75 of the measured value, and 0.6 to 1.15 for eight in ten. Most bulk selenides read about 0.7, as did Ge₂Sb₂Te₅, the best-measured film, while one laboratory's films and two Te-rich glasses mostly read high. It followed the changes among bulk Ge–Ga–Se glasses, but among like tellurides it did worse than assuming none. Other temperatures are unchecked, and many such glasses soften or crystallise below 600 K.", "at_300_k_w_per_m_k": 0.149, "along_x_y_and_z_at_300_k_w_per_m_k": [0.148, 0.155, 0.144], "by_temperature_w_per_m_k": {"100 K": 0.138, "150 K": 0.144, "200 K": 0.147, "250 K": 0.148, "300 K": 0.149, "400 K": 0.15, "500 K": 0.15, "600 K": 0.15}}, "run_times": ["r²SCAN+rVV10 relaxation, perturbation theory and Allen–Feldman sums in our DFT code (100 atoms): 952 s on 16 vCPUs (AMD EPYC)."]}